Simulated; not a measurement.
{"formula": "Ba6IrPd", "space_group": "C2/m", "property": "electric field gradients and quadrupole couplings", "method": {"name": "r²SCAN+rVV10", "program": "our DFT code", "known_error": "In our tests on 74 crystals, 83 quadrupole couplings of various elements lay typically 10% from the measured ones, and within 25% four times in five, though small ones can be far off."}, "notes": ["The gradients are for atoms at rest. Vzz is the tensor's principal value of largest size. A coupling is the size of eQVzz/h, for the isotope's tabulated quadrupole moment Q (Stone, IAEA, INDC(NDS)-0833, 2021). A site's number counts its element's sites in the structure's order. The gradients are calculated with harder PAW data than usual, which can change the gradients at elements other than Ir by about a tenth.", "Spin–orbit coupling is left out, which can move the gradients at and beside Ir. In our tests it moved some heavy elements' by next to nothing, and Bi's in Bi₂Se₃ by over half.", "The gradient at Pd is what is left of large parts that cancel. In our repeats of gradients over 0.3 × 10²¹ V/m² that passed our other checks, our DFT code's and VASP's sizes differed by over a quarter at 3 of 36 sites of Pd and 12 of 55 of Pt.", "The gradient at Ir is less sure than the known error says. In our repeats of gradients over 0.3 × 10²¹ V/m² that passed our other checks, our DFT code's and VASP's sizes differed by over a quarter at 17 of 48 sites of Ni and 12 of 44 of Ir, against 4% of all others."], "caution": "Some of these results are doubtful; see the notes after them.", "structure": {"cell": {"a": 7.741, "b": 13.542, "c": 7.73, "beta": 107.68}, "sites": [["Ba", "4i", 0.2482, 0, 0.7602], ["Ba", "8j", 0.2377, 0.1543, 0.245], ["Ir", "2a", 0, 0, 0], ["Pd", "2d", 0, 0.5, 0.5]], "relaxed_in": "r²SCAN+rVV10", "starting_structure": "a calculated one from the Open Quantum Materials Database"}, "values": {"sites": {"Ba1": {"Vzz_1e21_V_per_m2": -9.48, "asymmetry": 0.12, "isotope": "137Ba", "quadrupole_coupling_size_MHz": 54.1, "highest_NQR_line_MHz": 27.1}, "Ba2": {"Vzz_1e21_V_per_m2": 3.91, "asymmetry": 0.98, "isotope": "137Ba", "quadrupole_coupling_size_MHz": 22.3, "highest_NQR_line_MHz": 12.8}, "Pd": {"Vzz_1e21_V_per_m2": 1.84, "asymmetry": 0.48, "isotope": "105Pd", "quadrupole_coupling_size_MHz": 29.3, "highest_NQR_line_MHz": 8.45}}}, "ground_state": {"method": "r²SCAN+rVV10", "program": "our DFT code", "energy_above_hull_meV_per_atom": 14, "magnetic_order": "none"}, "notes_on_the_results": {"notes": ["By Löwdin's projections, Ir's d orbitals hold 8.32 electrons, and dxy + dx²−y² − (dxz + dyz)/2 − dz² is −0.01, with z along the axis of Vzz. These counts move charge from anions to cations, so they compare only between sites with like neighbours, and to about 0.03 electron. A positive imbalance makes Vzz more positive, but uneven p orbitals, which aren't counted, often outweigh it.", "At Ba1, Ba2 and Pd, a coarser mesh of k-points may change the gradient by up to a quarter, or by 0.04 × 10²¹ V/m² where it is small.", "Where the asymmetry is near 1, Vzz's sign and axis say little."]}, "run_times": {"this_property": ["Our DFT code, r²SCAN+rVV10 single point with electric field gradients, 2 runs (8 atoms, 800 eV cutoff): 1.8 min (525 k-points) and 3.0 min (972 k-points) on 16 vCPUs (AMD EPYC).", "Our DFT code, r²SCAN+rVV10 single point (8 atoms, 294 k-points): 21 s on 16 vCPUs (AMD EPYC).", "Together these used 82 vCPU-minutes."]}}